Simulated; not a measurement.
{"formula": "Cu2Ti3V(PO4)6", "space_group": "P1", "property": "magnetic moments under pressure", "method": {"name": "r²SCAN+U (U = 1.4 eV on Ti and 1 eV on V), from cells of slightly less and more volume with the shape and atoms relaxed, at 0 K", "program": "dft", "known_error": "In our tests of r²SCAN on three strongly magnetic metals, the net moment's fall with pressure was within 12% of the measured one in two of them, but three times too small in YFe₂, and in 29 crystals whose d ln m/d ln V was 1 or more, another meta-GGA found no magnetic order in half, and typically differed by a factor of two in the rest."}, "notes": ["The remaining notes are on the crystal's structure and ground state.", "r²SCAN binds monovalent Cu in oxides too weakly against divalent Cu and the metal, by about 0.1 eV for each Cu atom in our test against measurement. So it makes Cu₂O unstable against CuO and Cu, though the real one is stable.", "r²SCAN+U can choose the wrong magnetic order, or give one to a crystal that really has none.", "With a U, an order of the d orbitals can distort a crystal far more than it really does."], "caution": "The crystal's structure or ground state is in some doubt; see the notes after the results.", "structure": {"cell": {"a": 8.489, "b": 8.556, "c": 8.588, "alpha": 60.17, "beta": 60.67, "gamma": 60.35}, "sites": [["Cu", "1a", 0, 0, 0], ["Cu", "1a", 0.4791, 0.5616, 0.3564], ["Ti", "1a", 0.075, 0.6428, 0.6507], ["Ti", "1a", 0.5687, 0.1437, 0.1456], ["Ti", "1a", 0.9158, 0.3629, 0.3722], ["V", "1a", 0.4228, 0.862, 0.8563], ["P", "1a", 0.2374, 0.9727, 0.2449], ["P", "1a", 0.2405, 0.5455, 0.9688], ["P", "1a", 0.2545, 0.2555, 0.5381], ["P", "1a", 0.7441, 0.7534, 0.4664], ["P", "1a", 0.7522, 0.4553, 0.0374], ["P", "1a", 0.7545, 0.0356, 0.7584], ["O", "1a", 0.0613, 0.1267, 0.3129], ["O", "1a", 0.0647, 0.4983, 0.1296], ["O", "1a", 0.0744, 0.3175, 0.4932], ["O", "1a", 0.2262, 0.9564, 0.0811], ["O", "1a", 0.229, 0.7383, 0.9537], ["O", "1a", 0.2409, 0.0939, 0.727], ["O", "1a", 0.2469, 0.5647, 0.779], ["O", "1a", 0.2534, 0.7766, 0.4087], ["O", "1a", 0.2658, 0.425, 0.5478], ["O", "1a", 0.421, 0.01, 0.1888], ["O", "1a", 0.4235, 0.3827, 0.0081], ["O", "1a", 0.4324, 0.1991, 0.375], ["O", "1a", 0.5629, 0.8026, 0.626], ["O", "1a", 0.5677, 0.6165, 0.0131], ["O", "1a", 0.5744, 0, 0.8111], ["O", "1a", 0.7424, 0.4286, 0.2354], ["O", "1a", 0.7464, 0.5909, 0.4338], ["O", "1a", 0.7499, 0.923, 0.2783], ["O", "1a", 0.7564, 0.2254, 0.5964], ["O", "1a", 0.7665, 0.0441, 0.9286], ["O", "1a", 0.7666, 0.2636, 0.0488], ["O", "1a", 0.9227, 0.6968, 0.5117], ["O", "1a", 0.9311, 0.4982, 0.8799], ["O", "1a", 0.9354, 0.8729, 0.7005]], "relaxed_in": "r²SCAN+U (U = 1.4 eV on Ti and 1 eV on V)", "starting_structure": "a calculated one from the Materials Project"}, "values": {"log_moment_slope_with_log_volume": null, "hydrostatic_bulk_modulus_GPa": null}, "ground_state": {"method": "r²SCAN+U", "program": "dft", "energy_above_hull_meV_per_atom": 11, "magnetic_order": "ferrimagnetic", "kind_of_order_is_decided_in_this_method": false}, "notes_on_the_results": {"notes": ["Under pressure the structure rearranges, with atoms moving by up to 0.12 Å, so the numbers that follow may be far off, and don't count as results. With 2% less and more volume (steps of 0.02 in ln V), and the shape and atoms relaxed, in the same magnetic order, the pressure changes by +2.30 and −2.20 GPa, which is a bulk modulus of 113 GPa. Each 1% of volume changes a by 0.44%, b by 0.25% and c by 0.29%, and the angles too. The integral of the spin density's size, which is 0.08 μB per atom, changes by +0.12% when squeezed and by +0.34% when stretched, so d ln m/d ln V is 0.05. The net moment doesn't change.", "The remaining notes are on the crystal's structure and ground state.", "The crystal's relaxation moved far from the starting structure.", "The crystal's relaxation began in space group R3 with 36 atoms in the primitive cell, and didn't keep that symmetry.", "The magnetic order is undecided, since the lowest states are too close to rank with confidence.", "The ground state's Fermi level lies less than 0.1 eV below a gap of about 1.1 eV, with 1 hole between them for every 36 atoms.", "The crystal comes out as a metal with its U, which suits insulators: a U favours moments, and an order of charges or orbitals that would open a gap can be missed."]}, "run_times": {"this_property": ["r²SCAN+U relaxation in a fixed cell, 11 runs (36 atoms, 6×6×6 k-mesh, spin-polarised): from 9.6 min (8 steps) to 15 min (5 steps) on 16 vCPUs (AMD EPYC), summing to 2.2 h."]}}